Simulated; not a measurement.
{"molecule": "CoS", "what": "The cross section and rate for the ionisation of cobalt monosulfide by electrons, with its polarisability, in the gas", "formula": "CoS", "about": "Each species is calculated as one molecule in vacuum, in its lowest form found. Molecules are chosen to fill series, and some have never been made.", "series": ["The ions of MS, in the gas"], "method": {"structure": "The lowest form found of the neutral, a quartet, from starts that the learned potential OrbMol-v2 proposed. It was relaxed in ωB97X-D3(BJ), in PySCF.", "cross_section": "The binary-encounter-Bethe (BEB) model of Kim and Rudd (Phys. Rev. A 50, 3954), a formula with no fitted constant, on the binding and kinetic energies of Hartree–Fock orbitals from PySCF 2.15.1. Those are in def2-TZVP. The level with the largest share (54%) of the orbital that ωB97X-D3(BJ)'s ion lacks is moved to ωB97M-V's vertical ionisation energy, as is any that lies above that, and the others keep Hartree–Fock's energies, which are often too deep. The rates depend strongly on those levels, so they're rougher than the peak. It's the total over all the ions that a collision gives, but leaves out excitation followed by autoionisation. Orbitals of like energies are listed together. Atoms beyond Ne have that basis uncontracted, and SBKJC core potentials, after Huo and Kim (Chem. Phys. Lett. 319, 576). Ionisation from those cores is left out.", "on_G₀W₀'s_levels": "The same sum, on ωB97X-D3(BJ)'s orbitals in that basis, with their binding energies from PySCF's G₀W₀ (density-fitted, by analytic continuation), and with no level moved. Each estimates a band of the photoelectron spectrum, without spin–orbit coupling, though beyond about 20 eV a real band often breaks up into satellites. Levels that DFT puts deeper than 40 eV only keep DFT's energies, and are marked so. A level's make-up is Löwdin's, in the free atoms' orbitals. Each spin has levels of its own, which only roughly stand for the ion's multiplets.", "dipole_and_polarisability": "ωB97M-V without its VV10 term, in PySCF, with all electrons in x2c-TZVPPall and diffuse functions. The polarisability is the electronic part alone, from the dipole in small static fields."}, "checks_against_measurements": ["On 1 measured peak cross section of a transition metal's compound, BEB on Hartree–Fock's levels is off by 0.30 Å² (2.0%), but that is too few to judge. BEB on G₀W₀'s levels is off by 9.7%.", "The rates, and the cross sections away from the peak, aren't checked.", "On 23 measured first photoelectron bands of transition metals' compounds (mostly closed shells), G₀W₀ is off by a mean of 0.25 eV (2.6%) and at most 0.7 eV, which passes the limit of 5% that was set beforehand. Their deeper levels aren't checked.", "On 16 measured polarisabilities (of hydrides, halides, three metallocenes and OsO4), ωB97M-V is off by a mean of 0.31 Å³ (3.6%), which passes the limit of 6% that was set beforehand, as do its trends. It had no case like this one, so this counts as unchecked."], "vertical_ionisation_energy_eV": {"ωB97M-V": 8.38, "PBE0-D3(BJ)": 8.31, "r²SCAN-D4": 8.34, "B2GP-PLYP-D3(BJ)": 7.84, "CCSD(T)": 8.36}, "Hartree–Fock_orbitals_[binding_eV,kinetic_eV,electrons]": [[8.8, 18.8, 1], [8.9, 25.7, 1], [9.0, 48.6, 1, "moved to the ionisation energy"], [9.2, 132.1, 1], [9.5, 33.3, 1], [10.2, 31.9, 1], [12.4, 143.8, 1], [13.0, 202.5, 1], [15.3, 185.3, 1], [15.4, 214.0, 1], [16.1, 200.2, 1], [16.8, 212.9, 2], [21.8, 18.2, 1], [24.0, 18.1, 1], [76.0, 113.1, 3], [83.9, 115.3, 3], [119.7, 59.8, 1], [126.4, 60.5, 1]], "BEB_cross_section_Å²": {"10 eV": 0.433, "12 eV": 1.35, "15 eV": 2.6, "20 eV": 4.22, "30 eV": 6.17, "50 eV": 7.54, "70 eV": 7.72, "100 eV": 7.43, "200 eV": 6.04, "500 eV": 3.75, "1000 eV": 2.35}, "its_peak": {"eV": 66, "Å²": 7.72}, "BEB_rate_coefficient_for_Maxwellian_electrons_m³_per_s": {"kT = 2 eV": {"value": 6e-16, "with_the_methods'_highest_and_lowest_ionisation_energies": [6e-16, 6.6e-16]}, "kT = 3 eV": {"value": 3.6e-15, "with_the_methods'_highest_and_lowest_ionisation_energies": [3.6e-15, 3.8e-15]}, "kT = 5 eV": {"value": 1.7e-14, "with_the_methods'_highest_and_lowest_ionisation_energies": [1.7e-14, 1.8e-14]}, "kT = 10 eV": {"value": 6.9e-14, "with_the_methods'_highest_and_lowest_ionisation_energies": [6.9e-14, 7.1e-14]}}, "on_G₀W₀'s_levels": {"G₀W₀_levels_[binding_eV,kinetic_eV,electrons,make-up]": [[8.6, 69.9, 1, "40% S 3p, 31% Co 4s"], [8.8, 35.9, 1, "93% S 3p"], [9.1, 41.5, 2, "85% S 3p"], [9.1, 101.3, 1, "54% Co 3d, 44% S 3p"], [9.5, 48.1, 1, "56% S 3p, 28% Co 4s"], [9.8, 208.0, 1, "100% Co 3d"], [10.7, 126.5, 1, "60% Co 3d, 34% S 3p"], [11.5, 215.9, 1, "100% Co 3d"], [12.0, 170.1, 1, "79% Co 3d"], [12.1, 192.7, 1, "92% Co 3d"], [12.4, 207.9, 2, "96% Co 3d"], [19.4, 17.2, 1, "87% S 3s"], [20.2, 17.2, 1, "88% S 3s"], [67.7, 113.5, 3, "100% Co 3p", "DFT's"], [71.3, 114.9, 3, "100% Co 3p", "DFT's"], [105.8, 59.8, 1, "99% Co 3s", "DFT's"], [109.2, 60.3, 1, "99% Co 3s", "DFT's"]], "BEB_cross_section_Å²": {"10 eV": 0.38, "12 eV": 1.21, "15 eV": 2.49, "20 eV": 4.12, "30 eV": 6.27, "50 eV": 7.88, "70 eV": 8.22, "100 eV": 8.08, "200 eV": 6.76, "500 eV": 4.28, "1000 eV": 2.7}, "its_peak": {"eV": 76, "Å²": 8.23}, "BEB_rate_coefficient_for_Maxwellian_electrons_m³_per_s": {"kT = 2 eV": 5.5e-16, "kT = 3 eV": 3.4e-15, "kT = 5 eV": 1.7e-14, "kT = 10 eV": 7e-14}, "agreement": "Its first level, at 8.59 eV, is 3% above ωB97M-V's vertical ionisation energy. Its peak is 7% above that on Hartree–Fock's levels, and its rate at kT = 3 eV is 6% below theirs."}, "in_ωB97M-V": {"dipole_moment_D": 5.29, "mean_polarisability_Å³": 8.91}, "atoms_in_ωB97X-D3(BJ)_Å": "Co 0.000 0.000 0.000; S -0.101 0.712 1.844", "run_times": ["ωB97X-D3(BJ) relaxations of a neutral species, with its vibrations, and its single points in four functionals and with spin–orbit coupling, and its ions at that structure, its Hartree–Fock orbitals and its dipole in small fields, in PySCF (2 atoms): 332 s on 4 vCPUs (AMD EPYC).", "ωB97X-D3(BJ) single points of a neutral and its cation, with the neutral's Hartree–Fock orbitals and G0W0 levels, in PySCF (2 atoms): 53 s on 4 vCPUs (AMD EPYC)."]}